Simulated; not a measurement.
{"formula": "NaPdIO6", "space_group": "P312", "property": "orbital make-up of the electronic states", "method": {"name": "r²SCAN, with Löwdin's projections of the states", "program": "our DFT code", "known_error": "In our tests on 61 crystals, our DFT code and VASP agreed within 0.05 eV on a centre and 1 point on a share nine times in ten, but another choice of orbitals often changes a share by 10 to 60% of itself, and typically moves a centre by 0.1 eV, or by 0.3 for an early metal's d and 0.7 for a metal's p."}, "notes": ["Our DFT code projects the states on free atoms' orbitals, made orthogonal by Löwdin's method, and our own script averages over energy, so counts and shares are approximate.", "A shell's centre is the mean energy of the middle 80% of its filled states, over all its element's atoms, and its marks are the means around their 10% and 90% points. Its count includes its share of the bonds, so a formally empty shell has one too.", "What a shell has below the lowest energy that is counted, as in the 2s bands of N, O and F, is left out, so its count can be short.", "Energies are from the valence-band top, and states are counted down to −12 eV. A shell may have gaps between its marks, so its centre is a mean and needn't be a level. Weight in a distant band can pull a mark far out, and the centre too.", "The shares of the highest filled and the lowest empty state are means over any states that are degenerate with them. Those within 0.3 eV can differ, since a flatter band nearby can outweigh that state.", "The rest of the states lies in shells that aren't named, such as most elements' outer s, or in no orbital, as between the atoms. Most metals' empty p shells aren't projected on, so their neighbours' counts and shares take in part of that weight.", "These states are calculated without spin–orbit coupling, which would split I 5p.", "The remaining notes are on the crystal's structure and ground state.", "In our tests on compounds of Rh, Ir, Pd, Pt or Au with oxygen or a halogen, the gap in r²SCAN was typically 30 to 50% narrower than HSE06's, which may itself be too wide."], "values": {"filled_shells": {"Pd 4d": {"electrons_per_atom": 7.9, "centre_eV": -3.48, "lower_mark_eV": -6.2, "upper_mark_eV": -0.4}, "I 5p": {"electrons_per_atom": 1.5, "centre_eV": -6.29, "lower_mark_eV": -7.1, "upper_mark_eV": -3.2}, "O 2p": {"electrons_per_atom": 4.9, "centre_eV": -2.73, "lower_mark_eV": -6.2, "upper_mark_eV": -0.6}}, "shares_within_0.3_eV_of_the_valence_band_top_percent": {"O 2p": 72, "Pd 4d": 26, "I 5p": 1, "the rest": 2}, "shares_within_0.3_eV_of_the_conduction_band_bottom_percent": {"O 2p": 47, "Pd 4d": 42, "I 5p": 3, "the rest": 8}, "shares_of_the_highest_filled_state_percent": {"O 2p": 74, "Pd 4d": 23, "the rest": 2}, "shares_of_the_lowest_empty_state_percent": {"O 2p": 46, "Pd 4d": 41, "I 5p": 3, "the rest": 9}}, "structure": {"cell": {"a": 5.129, "c": 5.129}, "sites": [["Na", "1a", 0, 0, 0], ["Pd", "1d", "1/3", "2/3", 0.5], ["I", "1f", "2/3", "1/3", 0.5], ["O", "6l", 0.3742, 0.0149, 0.7077]], "relaxed_in": "r²SCAN", "starting_structure": "a calculated one from the Open Quantum Materials Database"}, "ground_state": {"method": "r²SCAN", "program": "our DFT code", "energy_above_hull_meV_per_atom": 0, "magnetic_order": "none"}, "run_times": {"this_property": ["Our DFT code, r²SCAN single point with density of states (9 atoms, 180 k-points, 1,859-point k-mesh for the density of states): 20 s on 16 vCPUs (Intel Xeon)."]}}